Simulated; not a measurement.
{"formula": "Bi2NiGeO6", "space_group": "R3", "property": "band gap", "method": {"name": "HSE06, without phonons or spin–orbit coupling, but for the values that name the coupling", "program": "dft", "known_error": "In our tests on 44 magnetic insulators of 3d metals, HSE06 missed the measured gap, mostly an edge of absorption, by 0.7 eV on average, and was usually too wide."}, "notes": ["Whether the gap is direct is judged in the zone of the magnetic cell, which is twice as large as the crystal's primitive cell and folds its bands.", "Excitations within a partly filled d shell can absorb light far below this gap.", "That is with the moments along c, and is only an estimate, since a magnet's band edges may be other states in the two methods.", "The remaining notes are on the crystal's structure and ground state.", "r²SCAN+U can choose the wrong magnetic order, or give one to a crystal that really has none."], "structure": {"cell": {"a": 5.524, "c": 13.636}, "sites": [["Bi", "3a", 0, 0, 0], ["Bi", "3a", 0, 0, 0.5005], ["Ni", "3a", 0, 0, 0.2257], ["Ge", "3a", 0, 0, 0.721], ["O", "9b", 0.0006, 0.441, 0.4559], ["O", "9b", 0.115, 0.7487, 0.2945]], "relaxed_in": "r²SCAN+U (U = 2.4 eV on Ni)", "starting_structure": "a calculated one from the Alexandria database"}, "values": {"band_gap_eV": 4.06, "gap_type": "indirect", "least_direct_gap_eV": 4.22, "band_gap_with_spin_orbit_eV": 3.73, "sizes_of_the_largest_moments_within_atomic_spheres_μB": {"Ni": 1.71}}, "ground_state": {"method": "r²SCAN+U", "program": "dft", "energy_above_hull_meV_per_atom": 66, "band_gap_eV": 3.26, "band_gap_with_spin_orbit_eV": 2.93, "magnetic_order": "antiferromagnetic"}, "notes_on_the_results": {"notes": ["The gap with spin–orbit coupling is HSE06's, less the 0.33 eV that the coupling takes from the gap in r²SCAN+U on this structure."]}, "run_times": {"this_property": ["HSE06 single point with band energies (20 atoms, 24 k-points, bands at 6 k-points, spin-polarised): 1.9 min on 16 vCPUs (AMD EPYC)."]}}